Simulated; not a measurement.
{"formula": "SbOF", "space_group": "Pnma", "property": "point defect", "of": {"defect": "Sn on Sb's site"}, "method": {"name": "r²SCAN+rVV10 supercell at one k-point, searched from several starting structures in PBEsol, relaxed in VASP, given its energies by single points in our DFT code, corrected for its size, and set against HSE06's band edges", "program": "VASP 6.6.1 for the supercells' structures, with our DFT code for their energies, our DFT code for the band edges and the permittivity, and pydefect 0.10.1 for the correction", "known_error": "Twenty donors' levels were 0.15 eV from measured ones on average, but the seven deeper than 0.1 eV were 0.4 off and the worst 1.4; formation energies were 0.5 eV off for Schottky and Frenkel pairs, nearly all in halides, and a like calculation of neutral oxygen vacancies was 0.8 eV off. All those tests but the oxygen vacancies' had VASP's energies for the supercells, and not our DFT code's. The cells weren't relaxed again in our DFT code, which would usually change the energies only slightly. A capture's relaxation and emission peak are more sensitive to that."}, "notes": ["Charges from +1 to −1 were calculated, in a supercell of 48 atoms whose images lie 9.8 Å apart. There, at one mean-value k-point, away from Γ, VASP relaxed eight defect structures with PBEsol, and then, with r²SCAN+rVV10, the best at each charge that the defect held. A relaxation stops, often at its first step in the second functional, once it is predicted to gain under 4 meV more in the first or 8 meV in the second, and that gain is counted. One that runs out of steps may have up to 50 meV left. The size correction (after Kumagai and Oba) uses a static permittivity of 7 to 44 by axis.", "The remaining notes are on the crystal's structure and ground state.", "The gap in r²SCAN+rVV10 is typically 20 to 30% too narrow, by our tests."], "caution": "Some of these results are doubtful; see the notes after them.", "values": {"host_band_gap_eV": 4.18, "stable_charges": [1, 0, -1], "transition_levels": [{"charges": "+1/0", "above_valence_band_eV": 1.21, "below_conduction_band_eV": 2.98}, {"charges": "0/-1", "above_valence_band_eV": 1.22, "below_conduction_band_eV": 2.96}], "formation_energy_with_fermi_level_at_valence_band_top_eV": {"+1": 0.46, "0": 1.67, "-1": 2.89}, "formation_energy_with_fermi_level_in_mid_gap_eV": 0.8, "growth_for_these_energies": {"favours_the_defect": "most", "chemical_potentials_from_elements_at_0_K_eV": {"Sn": -0.94, "Sb": 0.0}, "in_equilibrium_with": ["elemental Sb", "solid Sb₃O₂F₅ from the Materials Project", "solid SnO₂ from the Materials Project"]}, "unpaired_electrons": {"+1": 0, "0": 1, "-1": 0}, "capture_of_a_carrier": {"charge_before": 0, "captures": "electron", "zero_phonon_line_eV": 2.96, "relaxation_energy_eV": 1.12, "mean_phonon_energy_meV": 52, "huang_rhys_factor": 21.6, "classical_barrier_to_nonradiative_capture_eV": 0.77, "emission_peak_if_radiative_eV": 1.85, "emission_width_at_300_K_eV": 0.65}}, "structure": {"cell": {"a": 8.861, "b": 4.074, "c": 5.36}, "sites": [["Sb", "4c", 0.0718, 0.25, 0.2188], ["O", "4c", 0.4426, 0.25, 0.5891], ["F", "4c", 0.2666, 0.25, 0.0428]], "relaxed_in": "r²SCAN+rVV10", "starting_structure": "a measured one from the Crystallography Open Database"}, "ground_state": {"method": "r²SCAN+rVV10", "program": "our DFT code", "energy_above_hull_meV_per_atom": 0, "magnetic_order": "none"}, "notes_on_the_results": {"notes": ["Aligned by the mean electrostatic potential, HSE06's valence-band top lies 0.38 eV below r²SCAN+rVV10's, and its conduction-band bottom 0.31 eV above r²SCAN+rVV10's, whose gap is 3.50 eV with the supercell's settings. These values leave out spin–orbit coupling, which narrows the ground state's gap by 0.03 eV. Unless it is said below, a deep level stays put while those edges move, so its depth changes by that edge's shift.", "The formation energies and levels are from single points in our DFT code with r²SCAN+rVV10, at the same k-point, on the structures that VASP relaxed: the perfect cell's and the defect's at charges of +1, 0 and −1. The elements' energies are our DFT code's too, as the chemical potentials are. The structures, the spins, the orbitals that decide which states count and the relaxation that follows a capture are VASP's. So are r²SCAN's own gap and band edges above, and the energy by which the perfect crystal traps a carrier, which therefore compares only roughly with the energies here.", "At a charge of −1, it has 1 F at 2.10 Å and 3 O at 2.18 to 2.29 Å, where Sb had 1 F at 1.97 Å and 3 O at 2.01 to 2.16 Å. At a charge of 0, with one unpaired electron and 50% of the atoms' spin on one Sn, it has 1 F at 2.00 Å and 3 O at 2.06 to 2.14 Å, where Sb had 1 F at 1.97 Å and 3 O at 2.01 to 2.16 Å. At a charge of +1, it has 2 F at 1.95 Å and 3 O at 2.00 to 2.03 Å, where Sb had 1 F at 1.97 Å and 3 O at 2.01 to 2.16 Å, and lies 0.4 Å off the site, and one F atom has moved 1.5 Å towards the defect's site.", "At a charge of 0 the defect can capture an electron from the conduction-band bottom, which frees 2.96 eV. The atoms then move, by 3.6 amu^½ Å in mass-weighted distance, and give 1.12 eV to phonons, so the emission peaks at 1.85 eV. Of that relaxation, 0.40 eV is the correction for the cell's size, mostly for the ions' polarisation beyond it. The motion and its forces are only those within the cell. By the forces that set off that motion, the phonons' mean energy is 52 meV, and so the Huang–Rhys factor is 22. That makes the band 0.56 eV wide at half its height in the cold, and 0.65 eV at 300 K. The two states' parabolas cross 0.77 eV up, which is the classical barrier to capture without light. Any error in HSE06's gap passes into these energies. Stiff modes rule the phonons' mean energy, so the Huang–Rhys factor is a lower bound. The electron is taken from its band's edge, though by this method it first traps itself in this crystal, by 0.73 eV, which would lower the zero-phonon line by as much. In our tests in GaN, this method's emission peaks were 0.15 to 0.9 eV too low.", "F₂ and O₂ are taken as no richer than at 1000 K and 1 bar, and all else is at 0 K. With the Fermi level less than 1.30 eV below the conduction-band bottom its energy is below zero, so it would form until it had pushed the Fermi level back.", "The charge 0 is stable by only 0.01 eV, which is within this method's error, so it may not be stable at all. Only the nearest neighbours are listed, so longer bonds may be left out. HSE06 often makes so wide a gap too narrow, by a few tenths of an eV or, in the widest, by over 2 eV, so levels may lie further from one edge or both than is given, and one just inside the true gap may be missed. The edges' error also passes into the formation energies of charged states, and of those with a shallow or localised carrier."]}, "run_times": {"this_property": ["Our DFT code, r²SCAN single point, 2 runs (12 atoms): 7 s (48 k-points) and 9 s (180 k-points) on 4 vCPUs (AMD EPYC).", "Our DFT code, r²SCAN single point with band energies, 4 runs (12 atoms): from 9 s (48 k-points, bands at 6 k-points) to 19 s (48 k-points, bands at 84 k-points) on 4 vCPUs (AMD EPYC), summing to 52 s.", "Our DFT code, HSE06 single point with band energies (12 atoms, 32 k-points, bands at 3 k-points): 36 s on 16 vCPUs (AMD EPYC).", "Our DFT code, r²SCAN DFPT Γ-point phonons, permittivity and Born charges with their ground state (12 atoms, 48 k-points, further k-points of its own for the field's response): 24 s on 16 vCPUs (AMD EPYC).", "pydefect, finite-size charge corrections, 10 runs: 2 to 3 s each on 4 vCPUs, summing to 23 s.", "Our DFT code, r²SCAN+rVV10 single point, 4 runs (48 atoms, 1 k-point): from 11 s to 25 s (spin-polarised) on 4 vCPUs (Intel Xeon), summing to 66 s.", "Our DFT code, r²SCAN+rVV10 single point with band energies (12 atoms, 108 k-points, bands at 4 k-points): 8 s on 4 vCPUs (Intel Xeon).", "Its runs, timed or not, include those on the perfect crystal, and any on an element, but not those behind its hull of competing phases."]}}